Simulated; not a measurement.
{"material": "amorphous Ge₃₀Te₄₀Se₃₀", "family": "infrared chalcogenide glasses", "design": {"base": "Se", "second": "Te", "second_percent": 40, "third": "Ge", "third_percent": 30, "fourth": null, "fourth_percent": 0}, "nominal_atomic_percent": {"Ge": 30.0, "Se": 30.0, "Te": 40.0}, "method": "A learned potential (a NEP) cooled 6 melts of about 100 atoms (starting temperature 1200 K) at 0.7 K/ps, under 0.3 GPa, and another, PET-MAD, annealed them. r²SCAN+rVV10 then relaxed each glass's atoms and volume at 0 K. The melts were cooled under a load, which was chosen to bring six trial glasses near their measured densities. So fast a quench leaves more disorder than a real glass has, and the composition may really crystallise or unmix. VASP then calculated the cells in r²SCAN+rVV10 at one k-point, without spin. A cell counts as relaxed if no force is over 0.15 eV/Å. A learned potential proposes how the ions follow a strain or a field, and directions in which it slides are pinned. That can leave one cell's modulus a fifth too high. The moduli are Voigt's averages, an upper bound. Neighbours are counted within 0.4 Å of the sum of their covalent radii but not across four-membered rings, and their means are over the atoms. The mean bond length averages each kind of bond's median. The formation energy is from the elements' crystals and molecules, whose runs had their own cutoff and k-meshes, with no correction. The electrons' responses are plain r²SCAN's. The spectrum is of independent electrons on a finer mesh, with the empty bands raised by HSE06's shift. Tauc's line is fitted where α is 100,000 to 400,000 per cm. The index is at 1550 nm, from that spectrum alone. The index leaves out the defects' absorption, below the Tauc gap or under 0.25 eV in r²SCAN. A nearly gapless cell's index can be a fifth from the others'.", "check_against_measurements": {"summary": "Against measurements on chalcogenide films and glasses, this method's mean error, and its root-mean-square error in a change, were: density 3% low and 4% (32 cases, and 1 with no value); Young's modulus 14% low and 20% (32 cases); index 7% high and 11% (18 cases); dielectric constant κ 4% high and 24% (8 cases, and 2 with no value); Tauc gap 22% low and 29% (27 cases). Over amorphous materials of all sorts, they were 1% high and 2% for 50 bond lengths, and 1% high and 13% for 53 coordination numbers. Between like materials the Tauc gap did no better than predicting no change. There were too few cases to judge dielectric constant κ. No formation energy or thermal conductivity was compared.", "properties": {"density": {"bar": "met", "least_change_taken_as_resolved": "10%"}, "Young's modulus": {"bar": "missed, with an error in a change of 20%, against a bar of 13% and 44% for predicting no change", "least_change_taken_as_resolved": "22%"}, "refractive index": {"bar": "missed, with an error in a change of 11%, against a bar of 3.5% and 22% for predicting no change", "least_change_taken_as_resolved": "13%"}, "mean bond length": {"bar": "missed, with an error in a change of 2.7% among films, against a bar of 2% and 22% for predicting no change", "least_change_taken_as_resolved": "4%"}, "mean coordination number": {"bar": "missed, with an error in a change of 13% (15% among films), against a bar of 10% and 69% for predicting no change", "least_change_taken_as_resolved": "17%"}}, "failed": {"Tauc gap, between like materials": "an error in a change of 29%, against a bar of 9% and 24% for predicting no change"}}, "remarks": ["Tauc's line is fitted to the cells' mean r²SCAN spectrum of independent electrons, raised by that much, where α is 100,000 to 400,000 cm⁻¹."], "density_g_per_cm3": {"mean": 4.883, "standard_error": 0.02, "cells": 6}, "youngs_modulus_gpa": {"mean": 17.485, "standard_error": 0.879, "cells": 6}, "refractive_index": {"mean": 3.467, "standard_error": 0.037, "cells": 4}, "static_dielectric_constant": {"mean": 16.336, "standard_error": 0.283, "cells": 3}, "tauc_gap_ev": {"mean": 0.729, "standard_error": 0.051, "cells": 4}, "mean_coordination": {"mean": 2.62, "standard_error": 0.012, "cells": 6}, "mean_bond_length_angstrom": {"mean": 2.538, "standard_error": 0.003, "cells": 6}, "formation_energy_ev_per_atom": {"mean": -0.05, "standard_error": 0.002, "cells": 6}, "reuss_lower_bound_on_youngs_modulus_gpa": 15.412, "neighbours": {"Ge": {"Ge": {"number": 0.144, "median_distance_angstrom": 2.528}, "Se": {"number": 1.922, "median_distance_angstrom": 2.39}, "Te": {"number": 1.75, "median_distance_angstrom": 2.629}}, "Se": {"Ge": {"number": 1.922, "median_distance_angstrom": 2.39}, "Te": {"number": 0.111, "median_distance_angstrom": 2.582}}, "Te": {"Ge": {"number": 1.312, "median_distance_angstrom": 2.629}, "Se": {"number": 0.083, "median_distance_angstrom": 2.582}, "Te": {"number": 0.767, "median_distance_angstrom": 2.776}}}, "spectrum": {"note": "Near and below the gap it includes the defect states that so fast a quench leaves.", "photon_energy_ev": [0.2, 0.7, 1.2, 1.7, 2.2, 2.7, 3.2, 3.7], "epsilon_2": [0.0, 0.077, 3.196, 6.125, 8.07, 8.958, 9.09, 8.762]}, "notes_on_the_results": {"remarks": ["Cell 2 gave no response to a field. Its ε∞ was very uneven or far too large, as a level in the gap can make it, and is left out.", "HSE06's highest filled and lowest empty levels at Γ, which may be a defect's, lie 0.92, 0.78, 0.93, 0.92 eV apart in the cells. It puts the six levels on each side of the gap 0.39 eV further apart, on average, than r²SCAN does.", "The cells' own indices are 3.473, 3.567, 3.436, 3.391, and those cells' mean density is 4.906 g/cm³.", "These cells' mean spectrum absorbs at the index's wavelength (α is about 3,000 cm⁻¹), so that figure is the real part."]}, "run_times": ["melt and quench on a learned NEP in LAMMPS, and an anneal on PET-MAD-S 1.6, 6 runs (100 atoms): 1,222 to 1,265 s each on 4 vCPUs (AMD EPYC).", "r²SCAN+rVV10 relaxation in VASP, 6 runs (100 atoms): 948 to 2,536 s each on 16 vCPUs (AMD EPYC, Intel Xeon).", "r²SCAN response to a field in VASP, 4 runs (100 atoms): 1,369 to 3,561 s each on 16 vCPUs (AMD EPYC, Intel Xeon).", "r²SCAN+rVV10 force constants in VASP, 4 runs (100 atoms): 706 to 1,015 s each on 16 vCPUs (AMD EPYC, Intel Xeon).", "r²SCAN+rVV10 elastic constants in VASP, 6 runs (100 atoms): 1,085 to 1,505 s each on 16 vCPUs (AMD EPYC, Intel Xeon).", "HSE06 levels in VASP, 4 runs (100 atoms): 169 to 285 s each on 16 vCPUs (AMD EPYC, Intel Xeon).", "r²SCAN optical spectrum in VASP, 4 runs (100 atoms): 532 to 1,092 s each on 16 vCPUs (AMD EPYC, Intel Xeon)."]}